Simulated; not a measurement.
{"formula": "CaAg6Ga2", "space_group": "P4/mmm", "property": "orbital make-up of the electronic states", "method": {"name": "r²SCAN, with Löwdin's projections of the states", "program": "our DFT code", "known_error": "In our tests on 61 crystals, our DFT code and VASP agreed within 0.05 eV on a centre and 1 point on a share nine times in ten, but another choice of orbitals often changes a share by 10 to 60% of itself, and typically moves a centre by 0.1 eV, or by 0.3 for an early metal's d and 0.7 for a metal's p."}, "notes": ["Our DFT code projects the states on free atoms' orbitals, made orthogonal by Löwdin's method, and our own script averages over energy, so counts and shares are approximate.", "A shell's centre is the mean energy of the middle 80% of its filled states, over all its element's atoms, and its marks are the means around their 10% and 90% points. Its count includes its share of the bonds, so a formally empty shell has one too.", "Energies are from the Fermi level, and states are counted down to −12 eV, or −17 for Ga 4s and Ga 4p. A shell may have gaps between its marks, so its centre is a mean and needn't be a level. Weight in a distant band can pull a mark far out, and the centre too.", "Densities of states are of both spins, and are converged to about 5%, except beside narrow peaks and in dips. Those at the Fermi level are averaged over about 0.1 eV, so beside a steep edge they take in its tail.", "The rest of the states lies in shells that aren't named, such as most elements' outer s, or in no orbital, as between the atoms. Most metals' empty p shells aren't projected on, so their neighbours' counts and shares take in part of that weight.", "The empty d shell of Ca is projected on for the shares, and not for the counts.", "The d shell of Ca is wide enough to take in part of the neighbours' states, so its weight at the Fermi level can be too high."], "values": {"filled_shells": {"Ag 4d": {"electrons_per_atom": 9.8, "centre_eV": -4.93, "lower_mark_eV": -6.1, "upper_mark_eV": -3.7}, "Ga 4s": {"electrons_per_atom": 1.4, "centre_eV": -6.81, "lower_mark_eV": -8.8, "upper_mark_eV": -2.0}, "Ga 4p": {"electrons_per_atom": 2.8, "centre_eV": -2.72, "lower_mark_eV": -6.4, "upper_mark_eV": -0.4}}, "states_at_the_fermi_level_per_eV_per_atom": 0.33, "mean_states_per_eV_per_atom_in_ranges_from_the_fermi_level": {"−1.5 to 0 eV": 0.34, "−0.3 to 0 eV": 0.33, "0 to 0.3 eV": 0.35, "0 to 1.5 eV": 0.33}, "shares_at_the_fermi_level_percent": {"Ga 4p": 37, "Ca 3d": 13, "Ag 4d": 10, "Ga 4s": 4, "the rest": 36}, "states_at_the_fermi_level_per_eV_per_atom_of_its_element": {"Ca 3d": 0.38, "Ag 4d": 0.048, "Ga 4s": 0.061, "Ga 4p": 0.55}}, "structure": {"cell": {"a": 4.247, "c": 9.457}, "sites": [["Ca", "1a", 0, 0, 0], ["Ag", "1b", 0, 0, 0.5], ["Ag", "1d", 0.5, 0.5, 0.5], ["Ag", "4i", 0, 0.5, 0.2915], ["Ga", "2h", 0.5, 0.5, 0.1312]], "relaxed_in": "r²SCAN", "starting_structure": "a calculated one from the Alexandria database"}, "ground_state": {"method": "r²SCAN", "program": "our DFT code", "energy_above_hull_meV_per_atom": 33, "magnetic_order": "none"}, "notes_on_the_results": {"notes": ["Within 1.5 eV of the Fermi level the density of states, per eV and atom and averaged over about 0.1 eV, is highest (0.44) at +0.50 eV. Within 1.5 eV of the Fermi level it is lowest (0.27) at +1.40 eV."]}, "run_times": {"this_property": ["Our DFT code, r²SCAN single point with density of states, 2 runs (9 atoms, 324 k-points, 1,792-point k-mesh for the density of states): 15 to 16 s each on 16 vCPUs (AMD EPYC).", "Of these, the runs added for the analysis of the shells (methods run: r²SCAN) used 4.3 vCPU-minutes.", "Of these, the runs added for the analysis of the Fermi level (methods run: r²SCAN) used 4.0 vCPU-minutes.", "A calculation may also rest on runs that weren't added for it."]}}